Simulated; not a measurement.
{"formula": "Ta3Nb2W", "space_group": "P2_1/m", "property": "relaxed structure and formation energy", "method": {"name": "r²SCAN", "program": "dft", "known_error": "On alloys and other crystals with few anions or none in our tests, it missed measured formation enthalpies by 0.05 eV per atom and volumes by 1.5% on average. Its competing phases and elements may have used any of our builds. Put on one zero, their energies agreed within 0.13 meV per atom in nine of ten, but about one magnetic run in fifty ended in another state."}, "notes": ["A learned potential took the relaxation's first steps, and DFT finished it. No distortion of lower symmetry was looked for, except any that an order of spins or orbitals brings, so the crystal may be unstable against one.", "The values with spin–orbit coupling rest on a further run, with no atom moved. All the others leave it out.", "The hull is built from a list of measured and predicted phases of these elements, in the same method. Most of those were relaxed by a learned potential and then loosely by DFT, which in a few left the potential's cell as it was.", "In our tests the cohesive energies of 22 transition metals missed by 0.4 eV per atom on average, and a compound carries its elements' errors in proportion.", "The states at the Fermi level are averaged over about 0.1 eV.", "A label such as Ta1 counts that element's sites, in the structure's order.", "The formation energy is relative to bcc Ta, bcc Nb and bcc W."], "values": {"formation_energy_eV_per_atom": -0.02, "energy_above_hull_meV_per_atom": 23, "cohesive_energy_eV_per_atom": 7.47, "band_gap_eV": 0.0, "states_at_fermi_level_per_eV_per_atom": 1.12, "unenhanced_sommerfeld_coefficient_mJ_per_K2_per_mol_of_atoms": 2.65, "density_g_per_cm3": 14.32, "volume_Å3_per_atom": 17.63, "magnetic_order": "none", "formation_energy_with_spin_orbit_eV_per_atom": -0.017, "band_gap_with_spin_orbit_eV": 0.0, "states_at_fermi_level_with_spin_orbit_per_eV_per_atom": 1.15, "dimensions_of_bonding": 3, "is_polar": false, "nearest_neighbours_Å": {"Ta–W": 2.78, "Nb–W": 2.8, "Ta–Nb": 2.82}, "neighbours": {"Ta1": "3 W (2 at 2.78 and 1 at 3.30 Å), 6 Ta (4 at 2.86 and 2 at 3.26 Å) and 5 Nb at 2.87 to 3.34 Å", "Ta2": "5 Nb (2 at 2.82, 2 at 2.84 and 1 at 3.34 Å), 7 Ta (4 at 2.85 to 2.86 and 3 at 3.26 to 3.28 Å) and 2 W at 3.28 and 3.30 Å", "Ta3": "2 W at 2.79 Å, 7 Ta (4 at 2.85 to 2.90 and 3 at 3.26 to 3.28 Å) and 5 Nb at 2.89 to 3.38 Å", "Nb1": "7 Ta at 2.82 to 3.38 Å, 4 Nb (2 at 2.82 and 2 at 3.26 Å) and 3 W (2 at 2.82 and 1 at 3.35 Å)", "Nb2": "2 W at 2.80 Å, 8 Ta (4 at 2.84 to 2.87 and 4 at 3.24 to 3.34 Å) and 4 Nb (2 at 2.91 and 2 at 3.26 Å)", "W": "7 Ta (4 at 2.78 to 2.79 and 3 at 3.28 to 3.30 Å), 5 Nb (2 at 2.80, 2 at 2.82 and 1 at 3.35 Å) and 2 W at 3.26 Å"}, "lowest_mixture_of_other_formulas": [{"formula": "Ta3W", "space_group": "Immm", "share_of_atoms": 0.667, "formation_energy_eV_per_atom": -0.064, "structure_is_from": "Alexandria"}, {"formula": "Nb", "share_of_atoms": 0.333}], "energy_above_that_mixture_meV_per_atom": 23}, "structure": {"cell": {"a": 6.582, "b": 3.263, "c": 9.853, "beta": 90.79}, "sites": [["Ta", "2e", 0.1198, 0.25, 0.4126], ["Ta", "2e", 0.6256, 0.25, 0.7528], ["Ta", "2e", 0.6314, 0.25, 0.0854], ["Nb", "2e", 0.1177, 0.25, 0.0873], ["Nb", "2e", 0.628, 0.25, 0.4139], ["W", "2e", 0.1274, 0.25, 0.7479]], "relaxed_in": "r²SCAN", "before_relaxation": {"source": "a calculated one from the Alexandria database", "space_group": "P2_1/m", "cell": {"a": 6.581, "b": 3.275, "c": 9.916, "beta": 90.58}, "sites": [["Ta", "2e", 0.1207, 0.25, 0.4132], ["Ta", "2e", 0.6245, 0.25, 0.7519], ["Ta", "2e", 0.6306, 0.25, 0.085], ["Nb", "2e", 0.1195, 0.25, 0.0869], ["Nb", "2e", 0.6282, 0.25, 0.4143], ["W", "2e", 0.1264, 0.25, 0.7485]]}}, "notes_on_the_results": {"notes": ["Another structure of this formula, one from Alexandria in space group Imma, lies 5 meV per atom below the crystal. That structure has a formation energy of −0.025 eV per atom and 17.6 Å³ per atom, and is listed with 12 atoms in its primitive cell. On its own mesh of k-points, that structure's gap is zero in r²SCAN.", "No lower state came from starting with parallel or opposed spins."]}, "run_times": {"relaxation_and_ground_state": ["The learned potential PET-MAD, first guess at the structure, which DFT may not use (12 atoms): 19 s on 4 vCPUs (AMD EPYC).", "r²SCAN single point, 4 runs (12 atoms): from 16 s (162 k-points, light settings) to 21 s (48 k-points, spin-polarised) on 4 vCPUs (Intel Xeon), summing to 75 s.", "r²SCAN single point, 18 runs: from 7 s (12 atoms, 162 k-points, spin-polarised, light settings) to 25 s (24 atoms, 84 k-points, spin-polarised, light settings) on 16 vCPUs, summing to 4.0 min.", "r²SCAN relaxation, 2 runs (12 atoms): 25 s (168 k-points, 6 steps) and 29 s (432 k-points, 5 steps) on 16 vCPUs (Intel Xeon).", "r²SCAN single point with band energies (12 atoms, 200 k-points, bands at 306 k-points): 33 s on 16 vCPUs (Intel Xeon).", "r²SCAN single point with density of states (12 atoms, 108 k-points, 864-point k-mesh for the density of states): 14 s on 16 vCPUs (Intel Xeon).", "r²SCAN+SOC single point with density of states (12 atoms, 108 k-points, 864-point k-mesh for the density of states): 93 s on 16 vCPUs (Intel Xeon).", "Together these used 2.0 vCPU-hours."]}}